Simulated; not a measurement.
{"step": "SiHCH3* → SiCH3* + H*", "face": "tetragonal MoSi₂(110)", "about": "Part of a network of reactions for the thermal atomic layer deposition of MoSi2 on itself. The slab was cut from the crystal at rev-vdW-DF2's lattice (a = 3.215, c = 7.867 Å), and is 6.8 Å thick, with its lowest 50% of atoms held and Mo and Si outermost. In rev-vdW-DF2 its surface energy is 8% above that of the lowest face that was tried, (112), at chemical potentials midway between those of the film's equilibria with its two neighbouring solids. In rev-vdW-DF2's tests of this slab with Cl, CO and an adatom, a finer k-mesh than the energies' moved an energy of adsorption by up to 0.005 eV (0.2%), a wider cell (where the site was the same) by 0.007 eV (0.3%), and more held layers by 0.04 eV (2.1%), where the percentages are of those energies' mean size. The film is taken to be this form of the crystal, though it may grow in another, or be amorphous.", "method": "Plane-wave PAW DFT in our DFT code. rev-vdW-DF2 made the structures and vibrations, from starts that learned potentials proposed, and r²SCAN+rVV10, optB88-vdW and RPBE are single points on those structures. optB88-vdW is close kin to rev-vdW-DF2, so their agreement shows little, and RPBE has no dispersion, so it binds large fragments too weakly. A star marks what is adsorbed. Each fragment is alone in its cell on a clean face, where a film that grows is crowded and rough. Energies are electronic, with no zero-point energy unless they say so. The slab is Mo28Si56, with its lowest 42 atoms held, in a cell of 1.25 nm² by 25 Å, with a dipole correction. Its k-mesh is 2×2 shifted for structures and 3×3 for energies, which are extrapolated from a Gaussian smearing of 0.2 eV. Each energy had a search for lower electronic states. rev-vdW-DF2's also tested for a magnet, and the other methods have spin only where it found one. Wavenumbers are with the slab held still, so by the reduced mass the stretch of a bond to one of its atoms is too low, by up to about half where that atom is much the lighter. Reactants and products are each at their lowest found, and apart, from runs that aren't among those timed here. Atoms count as bonded within 1.22 times the sum of their covalent radii plus 0.1 Å, and hollows of different stacking aren't told apart.", "search": "The learned potential PET-MAD began 18 scans and 40 guesses with the bonds half made, and refined the lowest, which it also tried at 24 other places. Another learned potential climbed from 32 copies of the lowest tops. DFT tried 2 of the lowest paths, and a lower one may exist. Moves between sites and conformers are taken to be faster than the step. One calculator jumped between all these structures, which is the likely cause of any warning on its trajectory's energy.", "known_errors": ["Against 15 barriers of small molecules on Ru, Rh, Ir and NiAl, derived from measurements (three are those of functionals that match molecular beams, one of them RPBE), the mean absolute error was 0.41 eV (46% of the mean size) in rev-vdW-DF2, 0.50 (55%) in r²SCAN+rVV10, 0.35 (39%) in optB88-vdW and 0.16 (18%) in RPBE. On average rev-vdW-DF2 put the 7 from the gas 0.56 eV (77%) too low, the 5 splittings on the surface 0.29 eV (31%) too low and the 3 recombinations 0.28 eV (22%) too high. In rev-vdW-DF2, 29 differences between them of over 0.2 eV (0.87 on average) were 58% off, and 86% had the right sign. So rev-vdW-DF2 missed our pass mark (0.2 eV and 25%, with differences under 50% off and 85% right in sign). RPBE met it. Trends between faces are barely tested. No measured case had a halogen, a precursor or a large ligand, or was on Mo or a silicide.", "A random 162 steps were searched again on PET-MAD alone, about three times as hard and from another seed. In rev-vdW-DF2 its top was over 0.1 eV lower (about 14% of a typical barrier) in 24, and that much higher in 11. Only 10 of the lower ones were converged saddles that lead to the products, and those were at most 0.5 eV lower.", "As a test of the program alone, VASP made r²SCAN+rVV10 single points on the same structures for 1099 steps of smaller fragments without spin. Its barriers differed from our DFT code's by a mean 0.004 eV (0.6% of their mean size), and by at most 0.03."], "outcome": "In DFT a rough band between a minimum of the reactants and one of the products showed no saddle above both, so the top is the highest minimum on it.", "top_above_the_reactants_eV": {"rev-vdW-DF2": 0.05, "r²SCAN+rVV10": 0.08, "optB88-vdW": 0.05, "RPBE": 0.06, "range": "0.03 eV, of values near zero (0.03 eV without RPBE)"}, "reaction_energy_eV": {"rev-vdW-DF2": 0.13, "r²SCAN+rVV10": 0.18, "optB88-vdW": 0.12, "RPBE": 0.14, "range": "0.06 eV, 42% of their mean size (0.06 eV without RPBE)", "signs": "agree"}, "rates": {"about": "By transition-state theory, at kT/h over the highest in free energy of the top and the two sides, with no tunnelling, diffusion or count of equivalent paths. Where two fragments meet, a constant is per site, and is to be multiplied by both coverages. The adsorbate's atoms vibrate harmonically on a rigid slab, with imaginary modes and those under 50 cm⁻¹ raised to that, which understates the entropy of what is loosely bound.", "°C": [200, 300, 400], "forward": {"rev-vdW-DF2_zero_point_change_to_the_top_eV": -0.03, "rev-vdW-DF2_prefactor_over_the_top_at_300_°C_per_s": "6.7e+13", "log10_rate_constant_per_s": {"rev-vdW-DF2": [13.0, 13.1, 13.1], "r²SCAN+rVV10": [12.5, 12.9, 13.1], "optB88-vdW": [13.0, 13.1, 13.1], "RPBE": [12.9, 13.1, 13.1], "range": [0.5, 0.2, 0.0], "range_without_RPBE": [0.5, 0.2, 0.0]}}, "backward": {"rev-vdW-DF2_zero_point_change_to_the_top_eV": 0.01, "rev-vdW-DF2_prefactor_over_the_top_at_300_°C_per_s": "6.5e+12", "log10_rate_constant_per_s": {"rev-vdW-DF2": [13.0, 12.9, 12.8], "r²SCAN+rVV10": [13.0, 13.1, 13.1], "optB88-vdW": [12.8, 12.7, 12.6], "RPBE": [13.0, 12.9, 12.8], "range": [0.2, 0.4, 0.5], "range_without_RPBE": [0.2, 0.4, 0.5]}}}, "in_rev-vdW-DF2": {"apart": {"SiHCH3*": "Si to 1 Mo and 2 Si; H to 1 Mo", "SiCH3*": "Si to 2 Mo and 2 Si", "H*": "H to 1 Mo"}, "along_the_path": {"before": {"eV_against_the_top_on_the_structures_mesh": -0.05, "parting_Si5–H6_Å": 1.8, "bonded": "Si to 1 Mo and 2 Si; H to 1 Mo"}, "top": {"eV_against_the_top_on_the_structures_mesh": 0.0, "parting_Si5–H6_Å": 2.67, "bonded": "Si to 2 Mo and 2 Si; H to 1 Mo"}, "after": {"eV_against_the_top_on_the_structures_mesh": 0.0, "parting_Si5–H6_Å": 2.67, "bonded": "Si to 2 Mo and 2 Si; H to 1 Mo"}}, "at_the_top": {"bonds_to_the_slab_Å": {"Si5–Si(s)": [2.26, 2.26], "Si5–Mo(s)": [2.76, 2.92], "H6–Mo(s)": [1.75]}, "own_bonds_Å": {"C1–H2": 1.1, "C1–H3": 1.1, "C1–H4": 1.1, "C1–Si5": 1.88}, "bader_charge_e": -0.4, "bader_charges_e": {"C1": -0.71, "H2": 0.03, "H3": 0.03, "H4": 0.04, "Si5": 0.52, "H6": -0.32}, "work_function_eV": {"clean": 4.45, "with_it": 4.26}, "d_band_centre_of_the_bonded_atoms_when_clean_eV": -0.11, "largest_move_of_a_slab_atom_Å": 0.21, "wavenumbers_cm-1": "44 84 95 123 293 316 319 332 714 748 762 1218 1398 1399 1685 2948 3027 3038", "structure_Å": "C1 0.00 0.00 3.56; H2 -1.03 0.12 3.92; H3 0.61 0.82 3.97; H4 0.39 -0.96 3.93; Si5 0.02 0.03 1.68; H6 -0.56 -2.58 1.68; Si(s) 1.49 -0.15 -0.02; Si(s) -1.42 0.42 -0.02; Mo(s) -0.40 -2.11 0.00; Mo(s) 0.46 2.34 -0.05"}}, "notes": ["Another path has a saddle in rev-vdW-DF2, at +0.75 eV from this top.", "In rev-vdW-DF2, r²SCAN+rVV10, optB88-vdW, RPBE the top lies below the reactants or the products, so the barrier is only the rise to the higher of those."], "run_times": ["a search for a fragment's poses with the learned potential PET-MAD (90 atoms): 309 s on 16 vCPUs (Intel Xeon).", "a search for a step's saddles with the learned potential PET-MAD (90 atoms): 366 s on 16 vCPUs (Intel Xeon).", "rev-vdW-DF2 search for a saddle and its ends in our DFT code, with the learned potential PET-MAD choosing the steps, 2 runs (90 atoms): 798 to 1,624 s each on 16 vCPUs (Intel Xeon).", "rev-vdW-DF2 relaxation of a slab in our DFT code (84 atoms): 23 s on 16 vCPUs (AMD EPYC).", "rev-vdW-DF2 single point on a slab in our DFT code, with a search for lower electronic states, 3 runs (84 to 90 atoms): 23 to 313 s each on 16 vCPUs (AMD EPYC).", "r²SCAN+rVV10 single point on a slab in our DFT code, with a search for lower electronic states, 2 runs (84 to 90 atoms): 89 to 113 s each on 16 vCPUs (AMD EPYC).", "optB88-vdW single point on a slab in our DFT code, with a search for lower electronic states, 2 runs (84 to 90 atoms): 34 to 60 s each on 16 vCPUs (AMD EPYC).", "RPBE single point on a slab in our DFT code, with a search for lower electronic states, 2 runs (84 to 90 atoms): 37 to 43 s each on 16 vCPUs (AMD EPYC).", "searches for saddles and their ends with a learned potential, and not DFT (90 atoms): 21 s on one shared H100.", "rev-vdW-DF2 force constants of an adsorbate by finite differences in our DFT code (90 atoms): 544 s on 16 vCPUs (Intel Xeon)."]}